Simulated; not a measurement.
{"property": "core-level binding energies and their shifts (XPS)", "surface": "bare Cu(111)", "species": "CH3Cl (chloromethane), adsorbed whole. Its Cl is bonded to 1 Cu of the surface.", "structure_from": "r²SCAN+rVV10 in our DFT code relaxed it, after a search with a learned potential. It's the lowest structure found in which the adsorbate stays whole, and its reactions, which may lead lower, weren't searched for. In that functional it lies at -0.44 eV from the clean slab and the free adsorbate.", "series": ["Core levels after adsorption of compounds of C on bare Cu(111), changing the ligands", "Core levels after adsorption of CH3Cl on the metals, nitrides and oxides that meet in selective deposition, changing the surface"], "slab": "The slab was cut from the bulk crystal, with 4 atomic layers. The lowest 2 are held at the bulk's places. Here its cell has 64 Cu, C, 3 H and Cl in all, on 0.88 nm², which makes 1.14 of the added species per nm².", "definition": "A binding energy is the energy that takes one electron out of that atom's core shell, with the other electrons relaxed and the nuclei held, as in the main line of an X-ray photoelectron spectrum (XPS). It counts from the Fermi level. For a shift from a gas, the clean face's work function is added. A shift is this line less the other, so that a positive one is a higher binding energy. Its initial-state part is the change in the depth of the shell's Kohn–Sham level without a hole, and its final-state part is the rest, which is negative where the hole is better screened. Satellites, multiplets and vibrations are left out.", "method": "Plane-wave PAW DFT in VASP 6.6.1, in r²SCAN, RPBE and PBEsol, all on that one structure, with a cutoff of 450 eV, real-space projectors, Gaussian smearing of 0.15 eV, a shifted 4×4 mesh, and the Coulomb kernel cut off across the vacuum. The PAW files are Cu, C, H and Cl_GW. Each energy is the difference of two self-consistent total energies, with and without the hole (ΔSCF). The hole is spherical and has no spin, and the rest of the core is frozen. The runs have no spin. The electron goes to the Fermi level. Our own classical correction, for a charge and its mirror image with the calculated dipole, takes out the repulsion of the hole's periodic images. Charges are Bader's, from critic2, and count the hole's own. They're only a rough guide to a shift, since a hole makes its atom's basin swell, and the border between two atoms of one element moves easily. So a species' gain of Bader electrons overstates what the hole draws from the slab, most of all where its atom is bonded to the surface. A bond here is a distance within about 0.4 Å of the sum of two covalent radii.", "scale": "The calculation gives only differences, so each functional is made to match one measured line of each element, which no shift depends on: Cl 2p3/2 at 207.39 eV in HCl gas (as given by Beach, 1985); C 1s at 290.84 eV in CH4 gas (as given by Wang and Chong, 2025); Cu 2p3/2 at 932.7 eV from the Fermi level in copper (as given by the X-Ray Data Booklet).", "known_errors": "Our lab check was on faces of metals, clean and with atoms or small molecules. r²SCAN missed 19 measured shifts of the substrate's own top atoms by 0.07 eV on average, or 20% of their mean size (RPBE by 0.06 eV and PBEsol by 0.06 eV), and by 0.1 at most, and had the right sign in 15 of the 15 of 0.2 eV or more. It missed 34 binding energies by 0.20 eV on average, or 0.05% (RPBE by 0.26 eV and PBEsol by 0.27 eV), and by 0.7 at most. In a change of those from one species or surface to another it missed by 0.29 eV, or 23% of the changes' mean size. That met our own marks. On the molecules by which we chose the PAW files, r²SCAN's shifts differed on average from those of all-electron PySCF, whose whole core relaxes, by 0.09 eV for Cl (3%; 7 molecules; 0.03 eV in the final-state part alone), 0.05 eV for C (1%; 10 molecules; 0.03 eV in the final-state part alone) and 0.09 eV for Cu (16%; 3 molecules; 0.10 eV in the final-state part alone). In tests on Al, Cu or Ru, a line moved by 0.02 eV on average and 0.07 at most with the holes twice as far apart, at the same coverage (6 holes, in PBEsol); by 0.01 eV on average and 0.02 at most with a finer k-mesh (6 holes, in PBEsol); by 0.04 eV on average and 0.14 at most with a cutoff of 600 eV and exact projectors (6 holes, in r²SCAN). At the top of a tall species the holes' distance moved one by 0.11 eV. No thicker slab of a metal was tested. No shift of a surface species from a free molecule was checked against measurements, and such a one also has the error of the face's vacuum level. The lines are for this coverage, and include the field of the species in the other cells. In three PBEsol tests outside metals, a quarter of the coverage moved a line by 0.14 to 0.37 eV, or 14 to 27% of the species' change to the vacuum level. A line also depends on its structure: bonds 0.02 Å shorter moved one molecule's Hf 4f by 0.22 eV.", "substrate": {"about": "Its own lines are of a hole in a supercell of 64 atoms of the bulk crystal, at the slab's calculated lattice. The scales' crystals have lattices of their own, so even a pure metal's line can differ a little from the one that sets its scale.", "binding_energy_eV": {"Cu 2p3/2": {"r²SCAN": 932.8, "RPBE": 932.81, "PBEsol": 932.81}}, "clean_face's_work_function_eV": {"r²SCAN": 4.85, "RPBE": 4.61, "PBEsol": 4.92}, "work_function_with_the_species_in_r²SCAN_eV": 4.08}, "lines": [{"line": "Cl 2p3/2", "atom": "Cl1", "which_is": "Cl in CH3Cl, bonded to C, and to Cu of the surface", "atoms_like_it_with_itself": 1, "bond_lengths_ang": {"C": [1.8], "surface Cu": [2.52]}, "height_over_the_clean_face's_outermost_heavy_atom_ang": 2.6, "binding_energy_eV": {"r²SCAN": 200.14, "RPBE": 200.12, "PBEsol": 200.06}, "shifts": [{"from": "free CH3Cl's Cl bonded to C", "eV": {"r²SCAN": -1.25, "RPBE": -1.53, "PBEsol": -1.34}, "initial-state_part_in_r²SCAN_eV": 1.66, "final-state_part_in_r²SCAN_eV": -2.91}], "in_r²SCAN": {"bader_charge_without_and_with_the_hole_e": [-0.29, 0.15], "species'_gain_of_bader_electrons_with_the_hole": 0.51, "correction_for_the_hole's_images_already_included_eV": -0.04}}, {"line": "C 1s", "atom": "C2", "which_is": "C in CH3Cl, bonded to 3 H and Cl", "atoms_like_it_with_itself": 1, "bond_lengths_ang": {"H": [1.09, 1.09, 1.09], "Cl": [1.8]}, "height_over_the_clean_face's_outermost_heavy_atom_ang": 3.2, "binding_energy_eV": {"r²SCAN": 285.81, "RPBE": 285.72, "PBEsol": 285.66}, "shifts": [{"from": "free CH3Cl's C bonded to 3 H and Cl", "eV": {"r²SCAN": -1.89, "RPBE": -2.12, "PBEsol": -1.93}, "initial-state_part_in_r²SCAN_eV": 0.99, "final-state_part_in_r²SCAN_eV": -2.88}], "in_r²SCAN": {"bader_charge_without_and_with_the_hole_e": [0.04, -0.98], "species'_gain_of_bader_electrons_with_the_hole": 0.66, "correction_for_the_hole's_images_already_included_eV": -0.05}}, {"line": "Cu 2p3/2", "atom": "Cu3", "which_is": "surface Cu bonded to 9 Cu, and to Cl of the species", "atoms_like_it_with_itself": 1, "bond_lengths_ang": {"Cu": "2.54 to 2.55", "species Cl": [2.52]}, "height_over_the_clean_face's_outermost_heavy_atom_ang": 0.1, "binding_energy_eV": {"r²SCAN": 932.57, "RPBE": 932.57, "PBEsol": 932.57}, "shifts": [{"from": "the substrate's own line", "eV": {"r²SCAN": -0.23, "RPBE": -0.24, "PBEsol": -0.24}, "initial-state_part_in_r²SCAN_eV": -0.28, "final-state_part_in_r²SCAN_eV": 0.05}], "in_r²SCAN": {"bader_charge_without_and_with_the_hole_e": [0.09, 0.59], "correction_for_the_hole's_images_already_included_eV": 0.0}}], "agreement_of_the_functionals": {"shifts_whose_sign_they_agree_on": 3, "shifts_whose_sign_they_disagree_on": 0, "their_mean_span": "0.17 eV, or 15% of the shifts' mean size"}, "clean_face's_top_atoms'_binding_energies_in_r²SCAN_eV": ["Cu bonded to 9 Cu, 0.0 Å deep: 932.48", "Cu bonded to 12 Cu, 2.0 Å deep: 932.77"], "structure": {"about": "In Å, with z along the outward normal. The atoms with lines are numbered, and the rest of the species and the slab's nearest atoms follow.", "cell_ang": [[10.07, 0.0, 0.0], [-5.035, 8.721, 0.0], [0.0, 0.0, 21.0]], "atoms": ["Cl1 0.00 0.00 0.00", "C2 0.55 1.59 0.64", "Cu3 0.06 0.12 -2.52", "H 1.53 1.79 0.21", "H -0.18 2.34 0.32", "H 0.59 1.50 1.72", "Cu -1.18 0.83 -4.61", "Cu 1.33 -2.08 -2.61", "Cu -1.20 2.31 -2.62", "Cu 2.60 0.11 -2.61", "Cu 1.33 2.31 -2.62", "Cu -1.21 -2.08 -2.62", "Cu -2.47 0.11 -2.61", "Cu 0.07 -1.33 -4.61", "Cu 1.32 0.83 -4.61", "Cu 0.07 3.02 -4.64", "Cu -2.45 -1.34 -4.63"]}, "run_times": ["the ground state of a slab in VASP, in PBEsol and then RPBE and then r²SCAN (69 atoms): 1,762 s on 16 vCPUs (Intel Xeon).", "a core hole of a slab in VASP, in PBEsol and then RPBE and then r²SCAN, 3 runs (69 atoms): 1,810 to 5,284 s each on 16 vCPUs (AMD EPYC, Intel Xeon)."]}